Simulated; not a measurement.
{"formula": "C12H10Cl2N2Zn", "space_group": "P-1", "property": "electric field gradients and quadrupole couplings", "method": {"name": "r²SCAN+rVV10", "program": "dft", "known_error": "In our tests on 74 crystals, 83 quadrupole couplings of various elements lay typically 10% from the measured ones, and within 25% four times in five, though small ones can be far off."}, "notes": ["The gradients are for atoms at rest. Vzz is the tensor's principal value of largest size. A coupling is the size of eQVzz/h, for the isotope's tabulated quadrupole moment Q (Stone, IAEA, INDC(NDS)-0833, 2021). A site's number counts its element's sites in the structure's order.", "Our tests had no ²H, and no ¹⁴N in a molecule. Where water or a CH₃, NH₃ or NH₄ group turns, a measured coupling is an average, and can be far smaller.", "The remaining notes are on the crystal's structure and ground state.", "In a crystal of molecules, the gap in r²SCAN+rVV10 was typically 35 to 45% narrower than by G₀W₀ in our tests."], "caution": "Some of these results are doubtful; see the notes after them.", "structure": {"cell": {"a": 7.604, "b": 8.525, "c": 9.755, "alpha": 101.28, "beta": 101.26, "gamma": 98.56}, "sites": [["N", "2i", 0.1842, 0.0759, 0.3016], ["N", "2i", 0.2507, 0.9446, 0.0478], ["H", "2i", 0.1064, 0.5177, 0.3867], ["H", "2i", 0.1227, 0.3501, 0.5748], ["H", "2i", 0.1423, 0.3914, 0.1442], ["H", "2i", 0.1682, 0.067, 0.5083], ["H", "2i", 0.2205, 0.1633, 0.9865], ["H", "2i", 0.2753, 0.0539, 0.8025], ["H", "2i", 0.3297, 0.6582, 1.0133], ["H", "2i", 0.36, 0.8977, 0.5942], ["H", "2i", 0.4146, 0.5031, 0.8016], ["H", "2i", 0.4278, 0.6241, 0.591], ["Zn", "2i", 0.2184, 0.8456, 0.22], ["C", "2i", 0.1262, 0.393, 0.3633], ["C", "2i", 0.1344, 0.3016, 0.4665], ["C", "2i", 0.1477, 0.3239, 0.2278], ["C", "2i", 0.1615, 0.1422, 0.4304], ["C", "2i", 0.1798, 0.1657, 0.2015], ["C", "2i", 0.2187, 0.0907, 0.0665], ["C", "2i", 0.2955, 0.865, 0.9226], ["C", "2i", 0.3032, 0.933, 0.8036], ["C", "2i", 0.3358, 0.71, 0.9209], ["C", "2i", 0.3498, 0.8448, 0.6854], ["C", "2i", 0.383, 0.623, 0.8021], ["C", "2i", 0.3894, 0.6901, 0.6839], ["Cl", "2i", 0.0529, 0.3193, 0.8278], ["Cl", "2i", 0.4446, 0.7498, 0.3299]], "relaxed_in": "r²SCAN+rVV10", "starting_structure": "a measured one from the Crystallography Open Database"}, "values": {"sites": {"N1": {"Vzz_1e21_V_per_m2": -6.2, "asymmetry": 0.03, "isotope": "14N", "quadrupole_coupling_size_MHz": 3.07, "highest_NQR_line_MHz": 2.33}, "N2": {"Vzz_1e21_V_per_m2": -6.57, "asymmetry": 0.12, "isotope": "14N", "quadrupole_coupling_size_MHz": 3.25, "highest_NQR_line_MHz": 2.54}, "H1": {"Vzz_1e21_V_per_m2": 2.84, "asymmetry": 0.03, "isotope": "2H", "quadrupole_coupling_size_MHz": 0.197, "highest_NQR_line_MHz": 0.149}, "H2": {"Vzz_1e21_V_per_m2": 2.77, "asymmetry": 0.05, "isotope": "2H", "quadrupole_coupling_size_MHz": 0.191, "highest_NQR_line_MHz": 0.146}, "H3": {"Vzz_1e21_V_per_m2": 2.78, "asymmetry": 0.05, "isotope": "2H", "quadrupole_coupling_size_MHz": 0.192, "highest_NQR_line_MHz": 0.146}, "H4": {"Vzz_1e21_V_per_m2": 2.82, "asymmetry": 0.07, "isotope": "2H", "quadrupole_coupling_size_MHz": 0.195, "highest_NQR_line_MHz": 0.15}, "H5": {"Vzz_1e21_V_per_m2": 2.59, "asymmetry": 0.08, "isotope": "2H", "quadrupole_coupling_size_MHz": 0.179, "highest_NQR_line_MHz": 0.138}, "H6": {"Vzz_1e21_V_per_m2": 2.81, "asymmetry": 0.08, "isotope": "2H", "quadrupole_coupling_size_MHz": 0.194, "highest_NQR_line_MHz": 0.15}, "H7": {"Vzz_1e21_V_per_m2": 2.83, "asymmetry": 0.09, "isotope": "2H", "quadrupole_coupling_size_MHz": 0.195, "highest_NQR_line_MHz": 0.151}, "H8": {"Vzz_1e21_V_per_m2": 2.85, "asymmetry": 0.05, "isotope": "2H", "quadrupole_coupling_size_MHz": 0.197, "highest_NQR_line_MHz": 0.15}, "H9": {"Vzz_1e21_V_per_m2": 2.8, "asymmetry": 0.05, "isotope": "2H", "quadrupole_coupling_size_MHz": 0.194, "highest_NQR_line_MHz": 0.148}, "H10": {"Vzz_1e21_V_per_m2": 2.85, "asymmetry": 0.04, "isotope": "2H", "quadrupole_coupling_size_MHz": 0.197, "highest_NQR_line_MHz": 0.15}, "Zn": {"Vzz_1e21_V_per_m2": 4.43, "asymmetry": 0.7, "isotope": "67Zn", "quadrupole_coupling_size_MHz": 13.1, "highest_NQR_line_MHz": 3.63}, "C1": {"Vzz_1e21_V_per_m2": 4.12, "asymmetry": 0.04}, "C2": {"Vzz_1e21_V_per_m2": 3.43, "asymmetry": 0.14}, "C3": {"Vzz_1e21_V_per_m2": 3.54, "asymmetry": 0.15}, "C4": {"Vzz_1e21_V_per_m2": 3.19, "asymmetry": 0.77}, "C5": {"Vzz_1e21_V_per_m2": -2.31, "asymmetry": 0.89}, "C6": {"Vzz_1e21_V_per_m2": 3.77, "asymmetry": 0.41}, "C7": {"Vzz_1e21_V_per_m2": -2.79, "asymmetry": 0.06}, "C8": {"Vzz_1e21_V_per_m2": 2.77, "asymmetry": 0.2}, "C9": {"Vzz_1e21_V_per_m2": 3.01, "asymmetry": 0.25}, "C10": {"Vzz_1e21_V_per_m2": 3.27, "asymmetry": 0.04}, "C11": {"Vzz_1e21_V_per_m2": 3.34, "asymmetry": 0.07}, "C12": {"Vzz_1e21_V_per_m2": 3.28, "asymmetry": 0.07}, "Cl1": {"Vzz_1e21_V_per_m2": 10.8, "asymmetry": 0.08, "Vzz_axis": "towards a neighbouring Zn", "isotope": "35Cl", "quadrupole_coupling_size_MHz": 21.3, "highest_NQR_line_MHz": 10.7}, "Cl2": {"Vzz_1e21_V_per_m2": 12.3, "asymmetry": 0.11, "Vzz_axis": "towards a neighbouring Zn", "isotope": "35Cl", "quadrupole_coupling_size_MHz": 24.3, "highest_NQR_line_MHz": 12.2}}}, "ground_state": {"method": "r²SCAN+rVV10", "program": "dft", "energy_above_hull_meV_per_atom": 205, "magnetic_order": "none"}, "notes_on_the_results": {"notes": ["By Löwdin's projections, Cl1's p orbital along the axis of Vzz holds 1.80 electrons, and the two across it 1.95 each on average; Cl2's p orbital along the axis of Vzz holds 1.79 electrons, and the two across it 1.96 each on average. These counts move charge from anions to cations, so they compare only between sites with like neighbours, and to about 0.03 electron. In our tests an imbalance of under 0.2 electron followed the gradient poorly.", "Where the asymmetry is near 1, Vzz's sign and axis say little."]}, "run_times": {"this_property": ["r²SCAN+rVV10 single point with electric field gradients (54 atoms, 75 k-points): 30 s on 16 vCPUs (Intel Xeon).", "r²SCAN+rVV10 single point (54 atoms, 75 k-points): 53 s on 16 vCPUs (Intel Xeon).", "Together these used 22 vCPU-minutes."]}}